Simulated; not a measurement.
{"formula": "Ba2NbMoN5", "space_group": "Cmc2_1", "property": "electric field gradients and quadrupole couplings", "method": {"name": "r²SCAN", "program": "dft", "known_error": "In our tests on 74 crystals, 83 quadrupole couplings of various elements lay typically 10% from the measured ones, and within 25% four times in five, though small ones can be far off."}, "notes": ["The gradients are for atoms at rest. Vzz is the tensor's principal value of largest size. A coupling is the size of eQVzz/h, for the isotope's tabulated quadrupole moment Q (Stone, IAEA, INDC(NDS)-0833, 2021). A site's number counts its element's sites in the structure's order.", "The remaining notes are on the crystal's structure and ground state.", "The gap in r²SCAN is typically 20 to 30% too narrow, by our tests."], "caution": "Some of these results are doubtful; see the notes after them.", "values": {"sites": {"Ba1": {"Vzz_1e21_V_per_m2": 20.4, "asymmetry": 0.94, "isotope": "137Ba", "quadrupole_coupling_size_MHz": 117, "highest_NQR_line_MHz": 66.3}, "Ba2": {"Vzz_1e21_V_per_m2": 8.41, "asymmetry": 0.66, "isotope": "137Ba", "quadrupole_coupling_size_MHz": 48.0, "highest_NQR_line_MHz": 25.7}, "Nb": {"Vzz_1e21_V_per_m2": 8.22, "asymmetry": 0.77, "Vzz_axis": "at 84° to its shortest bond (to N)", "isotope": "93Nb", "quadrupole_coupling_size_MHz": 63.6, "highest_NQR_line_MHz": 10.1}, "Mo": {"Vzz_1e21_V_per_m2": -9.0, "asymmetry": 0.52, "isotope": "95Mo", "quadrupole_coupling_size_MHz": 4.79, "highest_NQR_line_MHz": 1.37}, "N1": {"Vzz_1e21_V_per_m2": 1.39, "asymmetry": 0.09, "isotope": "14N", "quadrupole_coupling_size_MHz": 0.687, "highest_NQR_line_MHz": 0.531}, "N2": {"Vzz_1e21_V_per_m2": 1.27, "asymmetry": 0.71, "isotope": "14N", "quadrupole_coupling_size_MHz": 0.629, "highest_NQR_line_MHz": 0.583}, "N3": {"Vzz_1e21_V_per_m2": 2.33, "asymmetry": 0.39, "isotope": "14N", "quadrupole_coupling_size_MHz": 1.15, "highest_NQR_line_MHz": 0.976}, "N4": {"Vzz_1e21_V_per_m2": -2.79, "asymmetry": 0.73, "isotope": "14N", "quadrupole_coupling_size_MHz": 1.38, "highest_NQR_line_MHz": 1.28}, "N5": {"Vzz_1e21_V_per_m2": -2.09, "asymmetry": 0.32, "isotope": "14N", "quadrupole_coupling_size_MHz": 1.03, "highest_NQR_line_MHz": 0.858}}}, "structure": {"cell": {"a": 3.371, "b": 15.643, "c": 11.441}, "sites": [["Ba", "4a", 0, 0.1156, 0], ["Ba", "4a", 0, 0.1364, 0.3561], ["Nb", "4a", 0, 0.214, 0.6424], ["Mo", "4a", 0, 0.4422, 0.2334], ["N", "4a", 0, 0.0371, 0.6547], ["N", "4a", 0, 0.2929, 0.0401], ["N", "4a", 0, 0.328, 0.279], ["N", "4a", 0, 0.328, 0.6726], ["N", "4a", 0, 0.4979, 0.3671]], "relaxed_in": "r²SCAN", "starting_structure": "a calculated one from the Alexandria database"}, "ground_state": {"method": "r²SCAN", "program": "dft", "energy_above_hull_meV_per_atom": 40, "magnetic_order": "none"}, "notes_on_the_results": {"notes": ["By Löwdin's projections, Nb's d orbitals hold 3.53 electrons, and dxy + dx²−y² − (dxz + dyz)/2 − dz² is +0.21, with z along the axis of Vzz. These counts move charge from anions to cations, so they compare only between sites with like neighbours, and to about 0.03 electron. A positive imbalance makes Vzz more positive, but uneven p orbitals, which aren't counted, often outweigh it.", "Where the asymmetry is near 1, Vzz's sign and axis say little."]}, "run_times": {"this_property": ["r²SCAN single point with electric field gradients (18 atoms, 144 k-points): 33 s on 4 vCPUs (AMD EPYC).", "r²SCAN single point (18 atoms, 144 k-points): 47 s on 4 vCPUs (AMD EPYC).", "Together these used 5.3 vCPU-minutes."]}}